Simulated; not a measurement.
{"material": "amorphous As₄₂Ge₁₃Se₄₅", "nominal_atomic_percent": {"As": 42.0, "Ge": 13.0, "Se": 45.0}, "how_its_cells_were_made": "A learned potential (a NEP) cooled 6 melts of about 100 atoms (starting temperature 1200 K) at 0.7 K/ps, under 0.3 GPa, and another, PET-MAD, annealed them. VASP, in r²SCAN+rVV10 without spin, then relaxed each glass's atoms and volume at 0 K. The melts were cooled under a load, which was chosen to bring six trial glasses near their measured densities. So fast a quench leaves more disorder than a real glass has, and the composition may really crystallise or unmix.", "cell": "Number 3 of 6. One cell's values scatter about the glass's.", "atoms_in_the_cell": {"As": 42, "Ge": 13, "Se": 45}, "structure": {"method": "A learned potential's quench, last relaxed in r²SCAN+rVV10 by our DFT code.", "cubic_cell_side_angstrom": 14.31, "positions_angstrom": {"As": [[11.97, 7.16, 10.85], [1.98, 9.05, 13.38], [11.22, 9.5, 11.01], [10.65, 2.98, 7.53], [3.6, 13.84, 2.47], [11.49, 1.66, 1.51], [0.41, 14.23, 12.12], [14.1, 9.71, 8.75], [10.93, 4.03, 4.5], [5.57, 0.57, 14.28], [0.82, 13.46, 8.39], [8.97, 5.39, 12.2], [1.22, 10.01, 6.76], [1.9, 1.21, 13.65], [3.44, 5.77, 10.86], [8.64, 8.61, 2.87], [12.52, 3.59, 2.71], [12.51, 1.35, 7.35], [6.28, 9.21, 0.15], [8.75, 11.86, 4.45], [11.37, 4.06, 9.67], [12.04, 9.6, 7.33], [6.46, 4.44, 6.04], [3.33, 13.66, 0.0], [3.75, 9.35, 11.68], [4.4, 8.27, 1.5], [7.24, 0.04, 10.77], [1.89, 2.79, 11.4], [8.76, 3.45, 3.35], [9.3, 3.28, 10.69], [5.45, 7.73, 12.61], [0.89, 12.37, 6.12], [13.39, 12.01, 9.35], [11.8, 12.1, 7.44], [7.1, 4.42, 8.43], [4.89, 0.68, 11.08], [9.62, 11.88, 8.66], [10.1, 9.4, 8.88], [7.81, 6.55, 6.31], [10.97, 6.56, 13.04], [1.15, 2.41, 1.39], [1.39, 7.39, 4.3]], "Ge": [[8.72, 11.71, 12.13], [13.52, 11.49, 13.95], [10.73, 3.13, 14.03], [12.33, 7.42, 4.01], [3.73, 5.2, 3.98], [3.43, 2.0, 2.31], [13.44, 1.91, 4.25], [5.07, 3.27, 9.21], [3.27, 11.09, 7.64], [6.34, 10.57, 6.05], [8.05, 0.79, 13.12], [6.76, 7.63, 4.27], [12.81, 9.75, 2.02]], "Se": [[6.21, 6.67, 8.15], [6.72, 12.82, 5.41], [5.43, 10.24, 8.2], [5.97, 13.69, 2.02], [0.16, 2.47, 6.29], [6.6, 12.07, 11.16], [0.44, 0.54, 2.74], [12.44, 4.68, 13.51], [0.72, 10.82, 12.25], [10.44, 6.24, 9.22], [12.79, 13.66, 13.39], [3.58, 2.89, 4.51], [12.04, 9.79, 4.27], [11.73, 0.55, 5.18], [8.83, 13.01, 14.1], [9.36, 1.28, 8.49], [3.04, 6.48, 5.85], [13.83, 6.37, 5.48], [9.02, 9.34, 12.04], [3.03, 4.49, 8.87], [4.47, 1.04, 8.68], [3.95, 6.59, 14.13], [5.84, 5.77, 2.99], [5.06, 9.31, 4.49], [5.29, 3.04, 11.58], [1.95, 5.82, 2.51], [7.72, 2.52, 5.28], [8.64, 9.91, 5.93], [3.26, 12.55, 5.73], [2.77, 7.89, 10.0], [2.65, 12.4, 9.54], [9.34, 1.28, 2.5], [7.88, 10.85, 2.43], [10.26, 6.29, 3.88], [0.23, 11.32, 1.79], [1.39, 5.03, 11.98], [10.41, 1.66, 12.14], [5.16, 2.78, 0.86], [8.67, 4.25, 14.28], [13.38, 7.44, 1.86], [10.39, 12.72, 10.78], [11.53, 10.27, 0.09], [8.1, 7.68, 0.74], [13.91, 2.05, 11.29], [3.41, 10.32, 0.53]]}}, "density": {"method": "The volume that VASP's r²SCAN+rVV10 gave after the learned potential's quench.", "known_error": "It was about 4% under the measured density in 32 chalcogenide glasses and films.", "g_per_cm3": 4.33}, "thermal_conductivity": {"method": "Calculated by the harmonic theory of Allen and Feldman, in r²SCAN+rVV10 without spin, by our plane-wave PAW DFT code. That relaxed the cell's atoms again at its volume, to 0.003 eV/Å, and found its force constants by perturbation theory, at 300 eV and Γ. They were interpolated to 4×4×4 wavevectors, with the long-ranged forces of the Born charges. A mode's diffusivity sums its couplings to the others by the heat flux, and we gave that sum's delta function a Gaussian's standard deviation of 0.43 meV, which is four spacings of the lower half of the modes. The modes have Bose–Einstein statistics, and the structure is frozen at every temperature. Anharmonicity, the long free paths of sound waves, any electrons' heat and a film's interfaces are left out.", "known_error": "It usually reads low, and it failed its check on changes. For about 35 chalcogenide glasses and films at room temperature, it gave a median of about 0.75 of the measured value, and 0.6 to 1.15 for eight in ten. Most bulk selenides read about 0.7, as did Ge₂Sb₂Te₅, the best-measured film, while one laboratory's films and two Te-rich glasses mostly read high. It followed the changes among bulk Ge–Ga–Se glasses, but among like tellurides it did worse than assuming none. Other temperatures are unchecked, and many such glasses soften or crystallise below 600 K.", "cautions": ["Some of these results are doubtful; see the notes after them."], "at_300_k_w_per_m_k": 0.135, "along_x_y_and_z_at_300_k_w_per_m_k": [0.131, 0.14, 0.135], "by_temperature_w_per_m_k": {"100 K": 0.122, "150 K": 0.13, "200 K": 0.133, "250 K": 0.134, "300 K": 0.135, "400 K": 0.136, "500 K": 0.137, "600 K": 0.137}, "notes_on_the_results": {"cautions": ["In this cell, some interpolated modes away from Γ are imaginary, and are left out."]}}, "dielectric_response": {"method": "Perturbation theory in r²SCAN+rVV10 by our DFT code, on one shifted k-point, with the ions' part from the harmonic modes at Γ. One soft mode can dominate that part in a cell.", "known_error": "These weren't checked against measurements, and defect levels in a quenched cell's gap can inflate them. In 99 chalcogenide cells the electronic constant was a median 6% above that of a method in VASP, and the static one 9%. In this cell, the program warned that the k-points may be too few for this response.", "electronic_dielectric_constant": 8.17, "static_dielectric_constant": 14.2, "mean_born_charges_e": {"As": 0.64, "Ge": 2.22, "Se": -1.24}}, "run_times": ["r²SCAN+rVV10 relaxation, perturbation theory with a field and Allen–Feldman sums in our DFT code (100 atoms): 1,129 s on 16 vCPUs (AMD EPYC)."]}